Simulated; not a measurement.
{"formula": "Ca4Sb6O19", "space_group": "I23", "property": "refractive index and optical absorption", "method": {"name": "r²SCAN by independent particles, moved to HSE06's gap, without excitons, local fields, phonons or spin–orbit coupling", "program": "dft", "known_error": "In our tests on 54 crystals with direct gaps over 1.2 eV, it missed the refractive index measured below the gap by 3% on average, while Abbe numbers were about a quarter too high, and absorption near the edge was often only half the measured."}, "notes": ["If p, d or f levels of Sb form a band edge, spin–orbit coupling mixes them, which can brighten a weak or forbidden transition, though not one that parity forbids.", "The remaining notes are on the crystal's structure and ground state.", "The gap in r²SCAN is typically 20 to 30% too narrow, by our tests."], "values": {"refractive_index_at_long_wavelengths": 1.81, "electronic_permittivity": 3.28, "refractive_index_at_589_nm": 1.84, "abbe_number": 44, "onset_of_direct_absorption_at_1_per_μm_eV": 5.1, "onset_above_band_gap_eV": 0.88, "onset_of_direct_absorption_at_10_per_μm_eV": 5.6, "direct_absorption_at_589_nm_per_μm": 0, "efficiency_of_an_ideal_solar_cell_0.5_μm_thick_by_direct_absorption_percent": 0.0}, "structure": {"cell": {"a": 9.244}, "sites": [["Ca", "8c", 0.1408, 0.1408, 0.1408], ["Sb", "12e", 0.1647, 0.5, 0], ["O", "2a", 0, 0, 0], ["O", "12d", 0.3581, 0, 0], ["O", "24f", 0.0114, 0.2863, 0.3273]], "relaxed_in": "r²SCAN", "starting_structure": "a calculated one from the Alexandria database"}, "ground_state": {"method": "r²SCAN", "program": "dft", "energy_above_hull_meV_per_atom": 73, "magnetic_order": "none"}, "notes_on_the_results": {"notes": ["Every transition is moved up by 1.12 eV, which makes the least direct gap 4.24 eV, as in HSE06. That is also its band gap, to within 0.02 eV.", "The transition across r²SCAN's least direct gap, at Γ, is forbidden or nearly so: its Kane energy 2|p|²/m is under 0.01 eV. The first transition at that point whose mean Kane energy is 1 eV or more lies 0.95 eV higher.", "Direct absorption that is under 1 per μm, but can still matter in a thick piece, begins at the least direct gap of 4.24 eV.", "Up to 11 eV, the mean ε₂, smoothed by 0.1 eV, has peaks of 3.8 at 9.0 eV and 4.1 at 10.3 eV.", "The onsets share the error of HSE06's gap. In our tests on crystals other than halides to which it gave 4 to 6 eV, HSE06 missed 14 measured band gaps by 0.4 eV on average, nearly always too narrow, and 28 edges of absorption by as much, either way."]}, "run_times": {"this_property": ["HSE06 single point with band energies (29 atoms, 3×3×3 k-mesh, bands at 3 k-points): 35 s on 16 vCPUs (AMD EPYC).", "r²SCAN single point with independent-particle optics (29 atoms, 4×4×4 k-mesh, 228 bands, k·p interpolation between the k-points): 79 s on 4 vCPUs (AMD EPYC).", "r²SCAN single point with independent-particle optics (29 atoms, 4×4×4 k-mesh, 1 k-point for the optics, 66 empty bands): 31 s on 4 vCPUs (AMD EPYC).", "Together these used 17 vCPU-minutes."]}}